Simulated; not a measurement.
{"formula": "Sb2S3", "space_group": "Pnma", "property": "a dopant's or impurity's charge states, levels and formation energy", "of": {"defect": "N on S's site", "site": ["S", "4c", 0.3759, 0.25, 0.561]}, "series": ["Guests on S's site in Sb2S3 (Pnma)", "N on S's site in different crystals"], "results": {"r²SCAN+rVV10": {"method": {"name": "r²SCAN+rVV10 supercell at one k-point, searched from several starting structures in PBEsol, corrected for its size, and set against HSE06's band edges, with the energies of the states that are stable or nearly so from a larger supercell of 120 atoms at four k-points", "program": "VASP 6.6.1 for the supercells and the alignment of the band edges, and our DFT code for the host's permittivities, gap in HSE06 and competing phases, with our own scripts for the search, the relaxations and the size correction", "known_error": "As it's run here, 23 levels of single acceptors were 0.20 eV from measured ones on average, or 48% of their mean depth, and mostly too deep. It gave no value for 1 more, which may be the harder ones. The tests of the method as it's run here weren't blind: the calculation, and our rules for which values count, were refined after results on those cases had been seen, though nothing was fitted to them. With earlier builds and no larger supercell, a blind test missed our pass mark on 15 acceptors, whose depths were 0.20 eV from measured ones on average (75% of the mean depth), and mostly too large. Formation energies were checked only for 8 interstitial 3d metals in Si, and were 0.43 eV (16%) from measured ones on average, and mostly too low.", "formation_energies": "They are VASP's, all raised by 0.15 eV, which is our DFT code's difference from it on single points at a charge of −1, each with its own elements. That is because VASP's PAW files here are lighter."}, "values": {"host_band_gap_in_HSE06_eV": 1.83, "stable_charges": [5, 4, 3, -1], "further_charges_may_be_stable": true, "transition_levels": [{"charges": "+5/+4", "above_valence_band_eV": 0.18, "below_conduction_band_eV": 1.65}, {"charges": "+4/+3", "above_valence_band_eV": 0.26, "below_conduction_band_eV": 1.57}, {"charges": "+3/-1", "above_valence_band_eV": 0.56, "below_conduction_band_eV": 1.26}], "formation_energy_with_fermi_level_at_valence_band_top_eV": {"+5": 0.69, "+4": 0.86, "+3": 1.12, "+2": 1.9, "+1": 2.76, "-1": 3.37}, "formation_energy_with_fermi_level_in_mid_gap_eV": 2.46, "growth_for_these_energies": {"favours_the_defect": "most", "chemical_potentials_from_elements_at_0_K_eV": {"N": -1.03, "S": -0.53}, "in_equilibrium_with": ["N₂ gas at 1000 K and 1 bar", "elemental Sb"]}, "unpaired_electrons": {"+5": 0, "+4": 1, "+3": 0, "-1": 0}}, "bader_charges": {"method": "Bader's partition of r²SCAN+rVV10's density in our DFT code, on VASP's structures and spins, in units of e. They are usually much smaller than formal charges.", "by_the_cell's_charge": {"+5": {"guest": -1.31, "atom_that_it_replaces": -0.86, "nearest_neighbours": [{"element": "S", "count": 1, "mean_charge": 0.81, "in_the_perfect_crystal": -0.83}]}, "+4": {"guest": -1.36, "atom_that_it_replaces": -0.86, "nearest_neighbours": [{"element": "S", "count": 1, "mean_charge": 0.67, "in_the_perfect_crystal": -0.83}]}, "+3": {"guest": -1.37, "atom_that_it_replaces": -0.86, "nearest_neighbours": [{"element": "S", "count": 1, "mean_charge": 0.34, "in_the_perfect_crystal": -0.83}]}, "−1": {"guest": -1.53, "atom_that_it_replaces": -0.86, "nearest_neighbours": [{"element": "Sb", "count": 3, "mean_charge": 1.38, "in_the_perfect_crystal": 1.27}]}}}, "second_code": {"method": "Our DFT code repeated the stable states in r²SCAN+rVV10 as single points on VASP's structures and spins, with its own PAW files and its own energies of the elements. It then searched each for a lower electronic state, with the spin free and the atoms held. The structures, the band edges, any change in a larger supercell and any hydrogen-like estimate are taken from the first calculation, so those aren't checked.", "levels_above_valence_band": {"(+5/+4)": {"VASP_eV": 0.18, "dft_eV": 0.19, "difference_as_percent_of_the_gap": 0.6}, "(+4/+3)": {"VASP_eV": 0.26, "dft_eV": 0.26, "difference_as_percent_of_the_gap": -0.1}}, "formation_energy_from_the_elements_in_mid_gap": {"VASP_eV": 1.81, "dft_eV": 1.96, "difference_as_percent": 8.4}, "search_by_charge": {"+5": "It found no state more than 0.05 eV lower.", "+4": "It found no state more than 0.05 eV lower.", "+3": "It found no state more than 0.05 eV lower.", "−1": "It found no state more than 0.05 eV lower."}}}, "HSE06": {"method": {"name": "HSE06 supercell at one k-point, with the atoms relaxed from where r²SCAN+rVV10 left them after a search in PBEsol, and corrected for its size, with r²SCAN+rVV10's changes of energy in a larger supercell of 120 atoms at four k-points", "program": "Our DFT code, after the semilocal runs in VASP 6.6.1, with our own scripts for the search, the relaxations and the size correction", "known_error": "As it's run here, 22 levels of single acceptors were 0.12 eV from measured ones on average, or 29% of their mean depth. It gave no value for 2 more, which may be the harder ones. The tests of the method as it's run here weren't blind: the calculation, and our rules for which values count, were refined after results on those cases had been seen, though nothing was fitted to them."}, "values": {"host_band_gap_eV": 1.84, "stable_charges": null, "transition_levels": [{"charges": "+5/+4", "above_valence_band_eV": null, "below_conduction_band_eV": null}, {"charges": "+4/+3", "above_valence_band_eV": null, "below_conduction_band_eV": null}, {"charges": "+3/-1", "above_valence_band_eV": null, "below_conduction_band_eV": null}]}}, "DD-RSH-CAM": {"method": {"name": "DD-RSH-CAM supercell at one k-point, with the atoms relaxed from where r²SCAN+rVV10 left them after a search in PBEsol, and corrected for its size, with r²SCAN+rVV10's changes of energy in a larger supercell of 120 atoms at four k-points", "program": "Our DFT code, after the semilocal runs in VASP 6.6.1, with our own scripts for the search, the relaxations and the size correction", "known_error": "As it's run here, 20 levels of single acceptors were 0.53 eV from measured ones on average, or 122% of their mean depth, and mostly too deep. We count that as a miss. It gave no value for 4 more, which may be the harder ones. The tests of the method as it's run here weren't blind: the calculation, and our rules for which values count, were refined after results on those cases had been seen, though nothing was fitted to them."}, "values": {"host_band_gap_eV": 1.81, "stable_charges": null, "transition_levels": [{"charges": "+5/+4", "above_valence_band_eV": null, "below_conduction_band_eV": null}, {"charges": "+4/+3", "above_valence_band_eV": null, "below_conduction_band_eV": null}, {"charges": "+3/-1", "above_valence_band_eV": null, "below_conduction_band_eV": null}]}}}, "agreement": "This defect has settled charges or levels only in r²SCAN+rVV10, so no other functional confirms them.", "formation_energy_from_the_elements_in_mid_gap": {"about": "The guest comes from its element at 0 K, and any atom that it replaces returns to its own, so no compound limits their chemical potentials. The Fermi level is in the middle of HSE06's gap, and each method has its own lowest charge there. The elements have r²SCAN's structures and magnetic orders in each method, but for weak moments and moves worth under 0.05 eV, and any change that r²SCAN found in a larger supercell is added in each. Unless it's noted otherwise, the r²SCAN and rev-vdW-DF2 values are VASP's, shifted by our DFT code's difference from it on single points in r²SCAN. The HSE06 value comes from the same code and supercells as its levels, with no dispersion forces. The rev-vdW-DF2 value comes from single points in VASP on r²SCAN's structures and spins, at each charge within 0.5 eV of the lowest in r²SCAN. HSE06's and rev-vdW-DF2's formation energies haven't been checked against measurements.", "r²SCAN+rVV10": {"program": "VASP, shifted towards our DFT code", "charge": -1, "energy_eV": 1.96}, "HSE06": {"no_value": "It isn't settled in this method."}, "rev-vdW-DF2": {"program": "VASP, shifted towards our DFT code", "charge": -1, "energy_eV": 1.99}, "agreement": {"on_the_sign": "they agree", "spread_eV": 0.03, "spread_as_percent_of_the_mean_size": 2}}, "explaining_quantities": {"about": "These are for the first supercell, and the charges that came out stable, except those whose energy is only an estimate. Each functional relaxes from the last one's structure, and stops once it's predicted to gain under 8 meV more (16 in r²SCAN, after its first step), so distances may be a few hundredths of an Å off its own minimum, or still the last one's. One k-point can split bonds that should be equal, by as much as 6% for a soft centre in a narrow gap, and so a splitting of that size doesn't show a real distortion. A guest's move off its site may be false too. Orbitals are Kohn–Sham ones at the supercell's one k-point, which misses the band edges, and count from that functional's own valence-band top with no correction for the cell's charge, so they aren't transition levels. The nearest atoms needn't all be bonded.", "host_band_edges_on_r²SCAN+rVV10's_structure_with_the_mean_potentials_aligned": {"r²SCAN+rVV10": {"valence_band_top_eV": 0.0, "conduction_band_bottom_eV": 1.45}, "HSE06": {"valence_band_top_eV": -0.23, "conduction_band_bottom_eV": 1.6}}, "host_static_permittivity_in_r²SCAN_principal_values": [11.1, 76.5, 126.2], "r²SCAN+rVV10": {"moments_and_shares": "within VASP's atomic spheres", "nearest_atoms_of_the_replaced_atom_Å": {"Sb": [2.54, 2.55, 3.16]}, "by_charge": {"+5": {"nearest_atoms_Å": {"S": [1.54], "Sb": [2.28, 2.45]}, "guest_off_its_site_Å": 0.61, "largest_move_of_a_host_atom_Å": 2.59, "the_cell's_moment_μB": 0, "highest_filled_orbital": {"eV": -0.17, "percent_on_the_guest": 0}, "lowest_empty_orbital": {"eV": 0.23, "percent_on_the_guest": 16}}, "+4": {"nearest_atoms_Å": {"S": [1.57], "Sb": [2.3, 2.32]}, "guest_off_its_site_Å": 0.51, "largest_move_of_a_host_atom_Å": 2.47, "the_cell's_moment_μB": 1, "moment_on_the_guest_μB": 0.16, "highest_filled_orbital": {"eV": -0.09, "percent_on_the_guest": 7}, "lowest_empty_orbital": {"eV": 0.29, "percent_on_the_guest": 13}}, "+3": {"nearest_atoms_Å": {"S": [1.62], "Sb": [2.22, 2.25]}, "guest_off_its_site_Å": 0.26, "largest_move_of_a_host_atom_Å": 2.2, "the_cell's_moment_μB": 0, "highest_filled_orbital": {"eV": -0.09, "percent_on_the_guest": 6}, "lowest_empty_orbital": {"eV": 0.88, "percent_on_the_guest": 12}}, "-1": {"nearest_atoms_Å": {"Sb": [2.11, 2.12, 2.12]}, "guest_off_its_site_Å": 0.74, "largest_move_of_a_host_atom_Å": 0.88, "the_cell's_moment_μB": 0, "highest_filled_orbital": {"eV": -0.04, "percent_on_the_guest": 1}, "lowest_empty_orbital": {"eV": 1.71, "percent_on_the_guest": 4}}}}, "HSE06": {"moments_and_shares": "Hirshfeld's and Voronoi's, in our DFT code", "nearest_atoms_of_the_replaced_atom_Å": {"Sb": [2.53, 2.53]}, "by_charge": {"+5": {"is_settled": false, "nearest_atoms_Å": {"S": [1.51], "Sb": [2.29]}, "guest_off_its_site_Å": 0.56, "largest_move_of_a_host_atom_Å": 2.6, "the_cell's_moment_μB": 0, "highest_filled_orbital": {"eV": -0.19, "percent_on_the_guest": 0}, "lowest_empty_orbital": {"eV": 0.72, "percent_on_the_guest": 18}}, "+4": {"is_settled": false, "nearest_atoms_Å": {"S": [1.51], "Sb": [2.44]}, "guest_off_its_site_Å": 0.43, "largest_move_of_a_host_atom_Å": 2.46, "the_cell's_moment_μB": 1, "moment_on_the_guest_μB": 0.3, "highest_filled_orbital": {"eV": -0.14, "percent_on_the_guest": 7}, "lowest_empty_orbital": {"eV": 1.0, "percent_on_the_guest": 17}}, "+3": {"is_settled": false, "nearest_atoms_Å": {"S": [1.62], "Sb": [2.21]}, "guest_off_its_site_Å": 0.32, "largest_move_of_a_host_atom_Å": 2.24, "the_cell's_moment_μB": 0, "highest_filled_orbital": {"eV": -0.13, "percent_on_the_guest": 4}, "lowest_empty_orbital": {"eV": 1.36, "percent_on_the_guest": 10}}, "-1": {"is_settled": false, "nearest_atoms_Å": {"Sb": [2.1, 2.11, 2.11]}, "guest_off_its_site_Å": 0.72, "largest_move_of_a_host_atom_Å": 0.93, "the_cell's_moment_μB": 0, "highest_filled_orbital": {"eV": -0.08, "percent_on_the_guest": 1}, "lowest_empty_orbital": {"eV": 2.13, "percent_on_the_guest": 3}}}}, "DD-RSH-CAM": {"moments_and_shares": "Hirshfeld's and Voronoi's, in our DFT code", "nearest_atoms_of_the_replaced_atom_Å": {"Sb": [2.53, 2.53]}, "by_charge": {"+5": {"is_settled": false, "nearest_atoms_Å": {"S": [1.5], "Sb": [2.29]}, "guest_off_its_site_Å": 0.59, "largest_move_of_a_host_atom_Å": 2.62, "the_cell's_moment_μB": 0, "highest_filled_orbital": {"eV": -0.21, "percent_on_the_guest": 0}, "lowest_empty_orbital": {"eV": 0.76, "percent_on_the_guest": 16}}, "+4": {"is_settled": false, "nearest_atoms_Å": {"S": [1.51], "Sb": [2.42]}, "guest_off_its_site_Å": 0.45, "largest_move_of_a_host_atom_Å": 2.48, "the_cell's_moment_μB": 1, "moment_on_the_guest_μB": 0.34, "highest_filled_orbital": {"eV": -0.15, "percent_on_the_guest": 6}, "lowest_empty_orbital": {"eV": 1.05, "percent_on_the_guest": 16}}, "+3": {"is_settled": false, "nearest_atoms_Å": {"S": [1.62], "Sb": [2.2]}, "guest_off_its_site_Å": 0.32, "largest_move_of_a_host_atom_Å": 2.24, "the_cell's_moment_μB": 0, "highest_filled_orbital": {"eV": -0.13, "percent_on_the_guest": 4}, "lowest_empty_orbital": {"eV": 1.37, "percent_on_the_guest": 10}}, "-1": {"is_settled": false, "nearest_atoms_Å": {"Sb": [2.09, 2.1, 2.1]}, "guest_off_its_site_Å": 0.72, "largest_move_of_a_host_atom_Å": 0.93, "the_cell's_moment_μB": 0, "highest_filled_orbital": {"eV": -0.09, "percent_on_the_guest": 1}, "lowest_empty_orbital": {"eV": 2.11, "percent_on_the_guest": 3}}}}}, "structure": {"host": {"relaxed_in": "r²SCAN+rVV10", "relaxed_by": "our DFT code", "cell": {"a": 11.467, "b": 3.841, "c": 11.223}, "sites": [["Sb", "4c", 0.029, 0.25, 0.1735], ["Sb", "4c", 0.3524, 0.25, 0.9652], ["S", "4c", 0.0497, 0.25, 0.6223], ["S", "4c", 0.2047, 0.25, 0.3092], ["S", "4c", 0.3759, 0.25, 0.561]], "starting_structure": "a calculated one from the Materials Project"}, "defect_in_r²SCAN+rVV10": {"supercell_vectors_Å": [[0.0, 0.0, -11.223], [0.0, -11.467, 0.0], [-11.522, 0.0, 0.0]], "the_16_nearest_atoms_from_the_guest_by_charge_Å": {"+5": [["S", -0.17, -0.56, -1.43], ["Sb", -1.86, 0.68, 1.12], ["Sb", 2.07, 0.81, 1.03], ["S", -1.75, -1.43, 2.32], ["S", 1.99, -1.35, 2.25], ["S", 0.07, 1.57, 2.96], ["S", -1.74, 2.48, -1.86], ["Sb", 0.16, 1.55, -3.26], ["S", 2.04, 2.43, -1.83], ["S", -3.69, -0.33, -0.4], ["S", 3.93, -0.29, -0.47], ["Sb", -1.91, -3.18, -1.41], ["Sb", 2.2, -3.12, -1.39], ["Sb", 0.13, -0.68, 4.09], ["S", 0.16, -4.17, 0.32], ["S", -1.8, 4.41, 1.0]], "+4": [["S", -0.1, -0.56, -1.46], ["Sb", -1.88, 0.77, 1.07], ["Sb", 1.93, 0.77, 1.03], ["S", -1.82, -1.33, 2.39], ["S", 1.92, -1.33, 2.36], ["S", 0.04, 1.61, 3.11], ["Sb", 0.08, 1.6, -3.16], ["S", -1.82, 2.49, -1.73], ["S", 1.97, 2.45, -1.71], ["S", -3.78, -0.33, -0.32], ["S", 3.85, -0.33, -0.36], ["Sb", -2.01, -3.12, -1.28], ["Sb", 2.14, -3.09, -1.25], ["S", 0.08, -4.15, 0.46], ["Sb", 0.05, -0.66, 4.14], ["Sb", -3.75, 1.36, -2.93]], "+3": [["S", -0.01, -0.48, -1.55], ["Sb", -1.79, 0.88, 0.97], ["Sb", 1.83, 0.86, 1.0], ["S", -1.82, -1.17, 2.55], ["S", 1.86, -1.19, 2.54], ["Sb", 0.04, 1.65, -3.02], ["S", -1.85, 2.52, -1.47], ["S", 1.92, 2.5, -1.46], ["Sb", -2.04, -3.0, -1.01], ["Sb", 2.11, -2.98, -0.95], ["S", -3.81, -0.28, -0.09], ["S", 3.84, -0.28, -0.1], ["S", 0.04, 1.79, 3.48], ["S", 0.05, -4.06, 0.74], ["Sb", 0.01, -0.57, 4.22], ["Sb", -3.78, 1.49, -2.75]], "-1": [["Sb", 0.02, 0.66, -2.0], ["Sb", -1.78, 0.45, 1.06], ["Sb", 1.78, 0.45, 1.06], ["S", -1.93, 2.19, -1.5], ["S", 1.99, 2.16, -1.5], ["S", 1.84, -1.64, 2.51], ["S", -1.84, -1.64, 2.51], ["S", 0.0, 1.27, 3.36], ["S", 3.75, -0.73, -0.25], ["S", -3.78, -0.73, -0.24], ["Sb", -1.94, -3.3, -1.22], ["S", 0.0, -2.69, -2.99], ["Sb", 1.95, -3.31, -1.22], ["Sb", -0.01, -0.99, 4.32], ["S", 0.01, -4.45, 0.58], ["S", -1.92, 4.13, 1.31]]}}}, "notes": {"on all the methods": ["Charges from +5 to −1 were calculated, in a supercell of 60 atoms whose images lie 11.2 Å apart. There, at one mean-value k-point, away from Γ, VASP relaxed 208 defect structures with PBEsol, and then, with r²SCAN+rVV10, the best at each charge that the defect held. A relaxation stops, often at its first step in the second functional, once it is predicted to gain under 4 meV more in the first or 8 meV in the second (16 after its first step), and that gain is counted. One that runs out of steps may have up to 50 meV left. The size correction (after Kumagai and Oba) uses a static permittivity of 11 to 126 by axis. Of the structures in PBEsol, 60 began from random distortions on the reported site, at charges of +5, +4, +3, +2 and −1, and 44 of these came to no usable end. Where PBEsol left other forms near the best there, the lowest few were relaxed in r²SCAN+rVV10 too. Last, seven in PBEsol began from the best structure of a nearby charge. That stage found no clearly lower state that is counted. Since the first supercell's size can decide between close structures, three more of them, at a charge of +5, were relaxed in r²SCAN+rVV10 in a larger one too. For the charge +5 such a structure lies 0.32 eV (18% of HSE06's gap) below the earlier choice there, and 0.26 eV below it in the first supercell. It takes that one's place in both cells. A structure that was replaced didn't go on to the hybrids, in which it could be the lower. Afterwards the best structure on the reported site was relaxed again in r²SCAN+rVV10 with another net moment: 0 μB at +3. Such starting structures were picked by the spins that a hybrid or a second code had found in a first pass, by close d orbitals, or by the next charge's new spin. That gave a lower state, in the first supercell by 0.43 eV at +3 (from 2 to 0 μB). Each of three sites of S had its own search through the charges. The numbers here are for the site S3, on which the defect costs least in r²SCAN+rVV10, to within 0.05 eV, at a charge of +4.", "The levels on the other sites are only for information, and are from r²SCAN+rVV10's energies in the first supercell, counted from HSE06's valence-band top. On S2 it costs 0.17 eV less in mid-gap, and has (+5/+4) at 0.05 eV; (+4/−1) at 0.54 eV. On S1 it costs 0.14 eV less in mid-gap, and has (+5/−1) unsettled at 0.47 eV. So a lower state on another site may have been missed.", "No charge more positive than +5 was calculated, though it may reach one, so a level may be missing, and the formation energy too high.", "Only the nearest neighbours are listed, so longer bonds may be left out.", "An element's sites are numbered in the order in which the structure lists them.", "Every value leaves out spin–orbit coupling, which in r²SCAN+rVV10 narrows the host's gap by 0.06 eV (4%).", "The host was relaxed with its symmetry kept. On a coarser k-mesh that both codes took, VASP's gap with the supercell's PAW files differs from our DFT code's in HSE06 by −0.042 eV (−2.3%), and in DD-RSH-CAM by −0.082 eV (−4.5%). The conduction-band bottom is set by our DFT code's gap, so depths below it from VASP's cells would change by as much against VASP's own.", "DD-RSH-CAM's share of exact exchange comes from the electronic permittivity in r²SCAN, and wasn't made self-consistent. Fitted to the screening in the random-phase approximation on r²SCAN's bands, its inverse range is 1.24 Å⁻¹.", "The search can still miss a lower structure. In 91 settled defects of a random sample, twelve further random starting structures at each charge that they held lowered the least energy at some Fermi level by over 0.1 eV in 11, in r²SCAN's first supercell. The median of those falls was 0.4 eV (17% of the gap), and the largest 1.9 eV. Counting unstable charges too, 27 of 424 states fell by over 0.1 eV. This record's values include no such further random structures.", "To scale any error here, 0.1 eV is 5.5% of this crystal's gap in HSE06. The tests and other runs of ours that the methods' notes cite mostly used earlier builds of the programs."], "on r²SCAN+rVV10": ["Aligned by the mean electrostatic potential, HSE06's valence-band top lies 0.23 eV below r²SCAN+rVV10's, and its conduction-band bottom 0.15 eV above r²SCAN+rVV10's, whose gap is 1.45 eV with the supercell's settings. Unless it is said below, a deep level stays put while those edges move, so its depth changes by that edge's shift.", "With r²SCAN+rVV10, VASP also relaxed the states that are stable or nearly so in a larger supercell, of 120 atoms whose images lie 16.0 Å apart, and corrected them likewise. That changed their energies by +0.60 eV at +5, +0.37 eV at +4, +0.27 eV at +3, +0.08 eV at +2, −0.03 eV at +1 and −0.06 eV at −1. In that cell they and the perfect crystal were last relaxed with four k-points in place of one, which by itself changed their energies by up to 0.02 eV. The results include those changes, while the structures are the first cell's. Any other charge takes the change of the nearest one that was repeated, or of that one's earlier structure where the larger cell chose another. Counting from the valence-band top, and with the structures that the larger cell chose, the first cell alone gave (+5/+3) at 0.38 eV; (+3/−1) unsettled at 0.65 eV. A still larger cell might move (+5/+4) by up to as much again, either way.", "The level (+3/−1) is where those two charges cross, but the charge 0 may be stable between them, since the search for a trapped hole found, as its lowest, one that has at most a quarter of its orbital on any one atom, and whose depth this method can't give. Whatever that state's energy, the charges +1 and −1 cross 0.31 eV above the valence-band top and 1.52 eV below the conduction-band bottom, so the acceptor level is at least that deep. The charge of +3 may not be stable at all, since the state at a charge of 0 may lie lower.", "At a charge of −1, it has 3 Sb at 2.12 Å, where S had 2 Sb at 2.54 Å, and lies 0.7 Å off the site, and one Sb atom has moved 0.9 Å towards the defect's site. At a charge of +3, it has 1 S at 1.62 Å and 2 Sb at 2.22 to 2.25 Å, where S had 2 Sb at 2.54 Å, and lies 0.3 Å off the site, and one S atom has moved 2.2 Å towards the defect's site. At a charge of +4, with one unpaired electron and 49% of the atoms' spin on one S and one N, it has 1 S at 1.57 Å and 2 Sb at 2.30 to 2.32 Å, where S had 2 Sb at 2.54 Å, and lies 0.5 Å off the site, and one S atom has moved 2.5 Å towards the defect's site. At a charge of +5, it has 1 S at 1.54 Å and 2 Sb at 2.28 to 2.45 Å, where S had 2 Sb at 2.54 Å, and lies 0.6 Å off the site, and one S atom has moved 2.6 Å towards the defect's site.", "At a charge of +5, +3 and −1 at least one starting structure didn't settle, or moved atoms too far out for this cell, and is left out. That near the valence-band top, and at so high a charge, (+5/+4) and (+4/+3) may not lie in the gap at all, given the error of the correction for the cell's size. At a charge of +5 the correction for the cell's size is −0.9 eV. It takes the charge as a point, and hasn't been tested here at so high a charge, so what rests on that state is less sure than usual.", "These further numbers aren't settled. A state at a charge of 0 isn't counted, since a carrier might trap itself more deeply. If it is counted, then by r²SCAN+rVV10's own states, at +5, +4, +3, +2, +1, 0 and −1, (0/−1) lies 1.31 eV inside the valence band, and (+3/−1) lies 0.56 eV above the valence-band top. A carrier in a wide orbital is counted from its band edge there, and moves with it from r²SCAN to HSE06. The energy of an electron in a wide orbital depends on the cell. At its one k-point, the perfect crystal's lowest empty level lies 0.31 eV above the conduction-band bottom. At a charge of 0 the search for a trapped hole found one that is bound by 0.05 eV, but only 24% of it lies on its leading atom. The distortion that traps the hole costs 0.53 eV, so that its light would peak at 1.25 eV.", "N₂ is taken as no richer than at 1000 K and 1 bar, and all else is at 0 K.", "The level (+5/+4) lies inside r²SCAN's own valence band, and would leave the gap if it moved with that edge to HSE06's. The charge +4 is stable by only 0.04 eV, which is within this method's error, so it may not be stable at all.", "The chemical potentials rest on energies at 0 K in r²SCAN+rVV10, by our DFT code, of the elements, the host and any competing phases, each relaxed within its symmetry and searched for lower magnetic states in small cells. Those phases were picked from lists of known and predicted crystals by earlier calculations and learned potentials' estimates, so one may have been missed. Unmeasured cells that seem to be only the host with a little of the guest weren't counted."], "on HSE06": ["Our DFT code then relaxed the perfect cell and eight of the defect's structures in HSE06, on the same lattice but without dispersion forces. The perfect cell's atoms moved by up to 0.03 Å, which gained 0.14 eV, and the defect's structures were given the same moves beforehand. The valence-band top and the gap of 1.84 eV are HSE06's by our DFT code for the crystal's own cell, whose atoms were relaxed likewise, but on a k-mesh and with its symmetry kept. That widened the gap by 0.01 eV.", "At each structure's end our DFT code searched for a lower electronic state, with the net spin free. The atoms were held in that search, so it can miss a state that is lower only once they have moved. For the states that count it found none more than 0.03 eV lower.", "With r²SCAN+rVV10, VASP also relaxed the states that are stable or nearly so in a larger supercell, of 120 atoms whose images lie 16.0 Å apart, and corrected them likewise. That changed their energies by +0.60 eV at +5, +0.37 eV at +4, +0.27 eV at +3, +0.08 eV at +2, −0.03 eV at +1 and −0.06 eV at −1. In that cell they and the perfect crystal were last relaxed with four k-points in place of one, which by itself changed their energies by up to 0.02 eV. HSE06 wasn't run in that cell, and its energies at those charges are given the same changes. A still larger cell might move a level by up to as much again, either way. Any other charge takes the change of the nearest one that was repeated, or of that one's earlier structure where the larger cell chose another.", "As the Fermi level rises through the gap, the defect's charge seems to go from +5 to +4, then +3, then −1. (+5/+4) isn't settled, and came out 0.03 eV above the valence-band top and 1.81 eV below the conduction-band bottom. (+4/+3) isn't settled, and came out 0.22 eV above the valence-band top and 1.62 eV below the conduction-band bottom. (+3/−1) isn't settled: at a charge of 0, the search for a trapped hole found, as its lowest, one that has at most a quarter of its orbital on any one atom, and whose depth this method can't give. Whatever that state's energy, the charges +1 and −1 cross 0.33 eV above the valence-band top and 1.51 eV below the conduction-band bottom, so the acceptor level is at least that deep. The charge of +3 may not be stable at all, since the state at a charge of 0 may lie lower.", "Counting from the valence-band top, the study from r²SCAN+rVV10's energies, in HSE06's gap of 1.83 eV on r²SCAN's structure, has (+5/+4) at 0.18 eV; (+4/+3) at 0.26 eV; (+3/−1) unsettled at 0.56 eV.", "At a charge of −1, it has 3 Sb at 2.10 Å, where S had 2 Sb at 2.53 Å, and lies 0.7 Å off the site, and one Sb atom has moved 0.9 Å towards the defect's site. At a charge of +3, it has 1 S at 1.62 Å and 2 Sb at 2.22 Å, where S had 2 Sb at 2.53 Å, and lies 0.3 Å off the site, and one S atom has moved 2.2 Å towards the defect's site. At a charge of +4, with one unpaired electron and 66% of the atoms' spin on one S and one N, it has 1 S at 1.51 Å and 2 Sb at 2.44 to 2.47 Å, where S had 2 Sb at 2.53 Å, and lies 0.4 Å off the site, and one S atom has moved 2.5 Å towards the defect's site. At a charge of +5, it has 1 S at 1.51 Å and 2 Sb at 2.29 to 2.67 Å, where S had 2 Sb at 2.53 Å, and lies 0.6 Å off the site, and one S atom has moved 2.6 Å towards the defect's site.", "The defect's own relaxation in HSE06 gained 0.13 eV at +5, 0.12 eV at +4, 0.06 eV at +3, 0.03 eV at +2, 0.04 eV at +1 and 0.03 eV at −1.", "At a charge of +5, +3 and −1 at least one starting structure didn't settle, or moved atoms too far out for this cell, and is left out. That near the valence-band top, and at so high a charge, (+5/+4) and (+4/+3) may not lie in the gap at all, given the error of the correction for the cell's size. At a charge of +5 the correction for the cell's size is −0.3 eV. It takes the charge as a point, and hasn't been tested here at so high a charge, so what rests on that state is less sure than usual.", "These further numbers aren't settled. A state at a charge of 0 isn't counted, since a carrier is held only weakly or loosely, and a distortion that wasn't calculated might trap it. If it is counted, then by HSE06's own states, at +5, +4, +3, +2, +1, 0 and −1, (0/−1) lies 1.05 eV inside the valence band, (+3/−1) lies 0.57 eV above the valence-band top and the uncounted state at a charge of 0 misses being stable by 1.62 eV.", "The search can miss holes that are trapped on separate anions, and the hybrid was given a further start for them only where its notes say so, on one choice of atoms. So a state with several holes may lie lower than any here, by some tenths of an eV or more, which would move or add levels on the valence band's side."], "on DD-RSH-CAM": ["Our DFT code then relaxed the perfect cell and eight of the defect's structures in DD-RSH-CAM, on the same lattice but without dispersion forces. The perfect cell's atoms moved by up to 0.03 Å, which gained 0.10 eV, and the defect's structures were given the same moves beforehand. The valence-band top and the gap of 1.81 eV are DD-RSH-CAM's by our DFT code for the crystal's own cell, whose atoms were relaxed likewise, but on a k-mesh and with its symmetry kept. That widened the gap by 0.01 eV. DD-RSH-CAM's share of exact exchange falls from 100% at short range to 9% at long range, which is the inverse of the crystal's electronic permittivity, and is half way between at 0.4 Å.", "At each structure's end our DFT code searched for a lower electronic state, with the net spin free. The atoms were held in that search, so it can miss a state that is lower only once they have moved. For the states that count it found none more than 0.03 eV lower.", "With r²SCAN+rVV10, VASP also relaxed the states that are stable or nearly so in a larger supercell, of 120 atoms whose images lie 16.0 Å apart, and corrected them likewise. That changed their energies by +0.60 eV at +5, +0.37 eV at +4, +0.27 eV at +3, +0.08 eV at +2, −0.03 eV at +1 and −0.06 eV at −1. In that cell they and the perfect crystal were last relaxed with four k-points in place of one, which by itself changed their energies by up to 0.02 eV. DD-RSH-CAM wasn't run in that cell, and its energies at those charges are given the same changes. A still larger cell might move a level by up to as much again, either way. Any other charge takes the change of the nearest one that was repeated, or of that one's earlier structure where the larger cell chose another.", "As the Fermi level rises through the gap, the defect's charge seems to go from +5 to +4, then +3, then −1. (+5/+4) isn't settled, and came out 0.06 eV above the valence-band top and 1.75 eV below the conduction-band bottom. (+4/+3) isn't settled, and came out 0.27 eV above the valence-band top and 1.54 eV below the conduction-band bottom. (+3/−1) isn't settled: at a charge of 0, the search for a trapped hole found, as its lowest, one that has at most a quarter of its orbital on any one atom, and whose depth this method can't give. Whatever that state's energy, the charges +1 and −1 cross 0.35 eV above the valence-band top and 1.46 eV below the conduction-band bottom, so the acceptor level is at least that deep. The charge of +3 may not be stable at all, since the state at a charge of 0 may lie lower.", "Counting from the valence-band top, the study from r²SCAN+rVV10's energies, in HSE06's gap of 1.8 eV, has (+5/+4) at 0.18 eV; (+4/+3) at 0.26 eV; (+3/−1) unsettled at 0.56 eV. That puts (+5/+4) 1.65 eV and (+4/+3) 1.57 eV below HSE06's conduction-band bottom.", "At a charge of −1, it has 3 Sb at 2.10 Å, where S had 2 Sb at 2.53 Å, and lies 0.7 Å off the site, and one Sb atom has moved 0.9 Å towards the defect's site. At a charge of +3, it has 1 S at 1.62 Å and 2 Sb at 2.21 Å, where S had 2 Sb at 2.53 Å, and lies 0.3 Å off the site, and one S atom has moved 2.2 Å towards the defect's site. At a charge of +4, with one unpaired electron and 67% of the atoms' spin on one S and one N, it has 1 S at 1.51 Å and 2 Sb at 2.42 to 2.45 Å, where S had 2 Sb at 2.53 Å, and lies 0.5 Å off the site, and one S atom has moved 2.5 Å towards the defect's site. At a charge of +5, it has 1 S at 1.50 Å and 2 Sb at 2.29 to 2.60 Å, where S had 2 Sb at 2.53 Å, and lies 0.6 Å off the site, and one S atom has moved 2.6 Å towards the defect's site.", "The defect's own relaxation in DD-RSH-CAM gained 0.10 eV at +5, 0.11 eV at +4, 0.05 eV at +3, 0.03 eV at +2, 0.04 eV at +1 and 0.03 eV at −1.", "At a charge of +5, +3 and −1 at least one starting structure didn't settle, or moved atoms too far out for this cell, and is left out. That near the valence-band top, and at so high a charge, (+5/+4) and (+4/+3) may not lie in the gap at all, given the error of the correction for the cell's size. At a charge of +5 the correction for the cell's size is −0.4 eV. It takes the charge as a point, and hasn't been tested here at so high a charge, so what rests on that state is less sure than usual.", "These further numbers aren't settled. A state at a charge of 0 isn't counted, since a carrier is held only weakly or loosely, and a distortion that wasn't calculated might trap it. If it is counted, then by DD-RSH-CAM's own states, at +5, +4, +3, +2, +1, 0 and −1, (0/−1) lies 0.99 eV inside the valence band, (+3/−1) lies 0.58 eV above the valence-band top and the uncounted state at a charge of 0 misses being stable by 1.56 eV.", "The search can miss holes that are trapped on separate anions, and the hybrid was given a further start for them only where its notes say so, on one choice of atoms. So a state with several holes may lie lower than any here, by some tenths of an eV or more, which would move or add levels on the valence band's side."]}, "run_times": ["HSE06 single point, with a search for lower states, in our DFT code (60 atoms): 531 s on 8 vCPUs (Intel Xeon).", "HSE06 relaxation, with a search for lower states, in our DFT code, 9 runs (60 atoms): 402 to 3,178 s each on 8 vCPUs (AMD EPYC, Intel Xeon).", "HSE06 band edges of the host in our DFT code, 2 runs (20 atoms): 53 to 57 s each on 16 vCPUs (AMD EPYC).", "HSE06 relaxation of the host's own cell in our DFT code (20 atoms): 162 s on 8 vCPUs (Intel Xeon).", "DD-RSH-CAM single point, with a search for lower states, in our DFT code (60 atoms): 634 s on 8 vCPUs (Intel Xeon).", "DD-RSH-CAM relaxation, with a search for lower states, in our DFT code, 9 runs (60 atoms): 556 to 2,218 s each on 8 vCPUs (AMD EPYC, Intel Xeon).", "DD-RSH-CAM band edges of the host in our DFT code, 2 runs (20 atoms): 72 to 82 s each on 16 vCPUs (AMD EPYC).", "DD-RSH-CAM relaxation of the host's own cell in our DFT code (20 atoms): 129 s on 8 vCPUs (AMD EPYC).", "HSE06 single point of a reference in our DFT code, 2 runs (2 to 32 atoms): 8 to 83 s each on 8 vCPUs (AMD EPYC).", "r²SCAN+rVV10 single point, with a search for lower states, in our DFT code, 5 runs (60 atoms): 80 to 146 s each on 8 vCPUs (AMD EPYC, Intel Xeon).", "r²SCAN+rVV10 single point of a reference in our DFT code, 2 runs (2 to 32 atoms): 3 to 7 s each on 8 vCPUs (AMD EPYC)."]}